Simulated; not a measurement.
{"formula": "CsSnCl3", "space_group": "Pm-3m", "property": "relaxed structure and ground state", "method": {"name": "r²SCAN+D4", "program": "dft", "in_general": "The crystal is relaxed with density functional theory in a plane-wave PAW code, using r²SCAN+D4, with spin. That is r²SCAN, a meta-GGA functional, with the D4 correction for dispersion forces. DFT starts from a learned potential's guess (PET-MAD or PET-OMat) where that lies near the starting structure, and from the starting structure too where the guess goes far. A few collinear magnetic orders are tried wherever a moment survives, and the relaxation keeps the starting symmetry unless such an order lowers it. All this is at 0 K, for perfectly ordered crystals, without zero-point energy, spin–orbit coupling or a Hubbard U. D4 adds an attraction between pairs of atoms, whose strength goes by their elements, their numbers of neighbours and their estimated charges, and a term for triples. For many elements the pairs' strength can change abruptly with the number of neighbours, which put steps of up to 40 meV per atom in the energies of their measured crystals as we scaled the cells. Such steps turned up with Be, Na, Mg, K, Ca, Cr, Mn, Fe, Co, Ni, Rb, Sr, Tc, Ru, Pd, In, Sn, Cs, Ba, Eu, Re, Os, Tl and Pb, though seldom with some of them. Smaller ones, of up to about 7 meV per atom, also turned up with some of the other elements, most often Mo and W."}, "notes": ["The dispersion term of r²SCAN+D4 can change abruptly with an atom's number of neighbours. As we scaled measured crystals' cells, this put steps of up to 7 meV per atom in the energies of some with Sn, and of up to 5 meV per atom in the energies of some with Cs. We didn't check this crystal or its elements' references for such a step. One could make its cell and energy wrong."], "values": {"volume_Å3_per_atom": 34.09, "density_g_per_cm3": 3.49, "formation_energy_eV_per_atom": -1.673, "band_gap_eV": 0.92, "least_direct_gap_eV": 0.92, "magnetic_order": "none"}, "structure": {"cell": {"a": 5.544}, "sites": [["Cs", "1a", 0, 0, 0], ["Sn", "1b", 0.5, 0.5, 0.5], ["Cl", "3c", 0, 0.5, 0.5]], "relaxed_in": "r²SCAN+D4", "starting_structure": "a calculated one from the Materials Project", "before_relaxation": {"space_group": "Pm-3m", "cell": {"a": 5.565}, "sites": [["Cs", "1a", 0, 0, 0], ["Sn", "1b", 0.5, 0.5, 0.5], ["Cl", "3c", 0, 0.5, 0.5]]}}, "notes_on_the_results": {"notes": ["Relaxed CsSnCl₃: space group Pm-3m, 5 atoms in the primitive cell, 34.09 Å³ per atom, 3.49 g/cm³", "Neighbours: Cs has 12 Cl at 3.92 Å [CsCl₁₂ cuboctahedron]. Sn has 6 Cl at 2.77 Å [SnCl₆ octahedron]. Cl has 2 Sn at 2.77 Å (180° apart) and 4 Cs at 3.92 Å.", "Formation energy: −1.673 eV per atom, from bcc Cs (space group Im-3m), grey Sn (space group Fd-3m) and Cl₂ molecules.", "Magnetism: no moments survive from a start with parallel spins.", "Band gap (r²SCAN+D4): 0.92 eV, direct, at R."]}, "run_times": {"this_calculation": ["r²SCAN+D4 single point (5 atoms, 54 k-points, spin-polarised): 7 s on 4 vCPUs (Intel Xeon).", "r²SCAN+D4 relaxation, 2 runs (5 atoms): 7 s (256 k-points, 4 steps) and 9 s (108 k-points, 5 steps) on 4 vCPUs.", "r²SCAN+D4 single point with band energies, 2 runs (5 atoms, 128 k-points): 8 s (bands at 2 k-points) and 10 s (bands at 48 k-points) on 4 vCPUs (Intel Xeon).", "Together these used 2.7 vCPU-minutes."]}}